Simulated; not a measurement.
{"formula": "La3Pt3In8", "space_group": "C2/m", "property": "relaxed structure and formation energy", "method": {"name": "r²SCAN", "program": "dft", "known_error": "On alloys and other crystals with few anions or none in our tests, it missed measured formation enthalpies by 0.05 eV per atom and volumes by 1.5% on average. Its competing phases and elements may have used any of our builds. Put on one zero, their energies agreed within 0.13 meV per atom in nine of ten, but about one magnetic run in fifty ended in another state."}, "notes": ["A learned potential took the relaxation's first steps, and DFT finished it. No distortion of lower symmetry was looked for, except any that an order of spins or orbitals brings, so the crystal may be unstable against one.", "The values with spin–orbit coupling rest on a further run, with no atom moved. All the others leave it out.", "The hull is built from a list of measured and predicted phases of these elements, in the same method. Most of those were relaxed by a learned potential and then loosely by DFT, which in a few left the potential's cell as it was.", "In our tests the cohesive energies of 22 transition metals missed by 0.4 eV per atom on average, and a compound carries its elements' errors in proportion.", "The states at the Fermi level are averaged over about 0.1 eV.", "A label such as La1 counts that element's sites, in the structure's order.", "The formation energy is relative to double hcp La, fcc Pt and tetragonal In.", "Our list of phases has no other structure of this formula, so none was compared."], "structure": {"cell": {"a": 17.267, "b": 4.771, "c": 9.845, "beta": 124.76}, "sites": [["La", "2a", 0, 0, 0], ["La", "4i", 0.2844, 0, 0.2862], ["Pt", "2c", 0, 0, 0.5], ["Pt", "4i", 0.351, 0, 0.7053], ["In", "4i", 0.138, 0, 0.841], ["In", "4i", 0.154, 0, 0.4375], ["In", "4i", 0.3478, 0, 0.9739], ["In", "4i", 0.4928, 0, 0.6594]], "relaxed_in": "r²SCAN", "before_relaxation": {"source": "a calculated one from the Alexandria database", "space_group": "C2/m", "cell": {"a": 17.308, "b": 4.812, "c": 9.922, "beta": 124.98}, "sites": [["La", "2a", 0, 0, 0], ["La", "4i", 0.2838, 0, 0.2872], ["Pt", "2c", 0, 0, 0.5], ["Pt", "4i", 0.3508, 0, 0.7051], ["In", "4i", 0.1396, 0, 0.8426], ["In", "4i", 0.1527, 0, 0.4378], ["In", "4i", 0.349, 0, 0.9745], ["In", "4i", 0.4937, 0, 0.6595]]}}, "values": {"formation_energy_eV_per_atom": -0.755, "energy_above_hull_meV_per_atom": 59, "cohesive_energy_eV_per_atom": 4.19, "band_gap_eV": 0.0, "states_at_fermi_level_per_eV_per_atom": 0.4, "unenhanced_sommerfeld_coefficient_mJ_per_K2_per_mol_of_atoms": 0.95, "density_g_per_cm3": 9.57, "volume_Å3_per_atom": 23.8, "magnetic_order": "none", "formation_energy_with_spin_orbit_eV_per_atom": -0.747, "band_gap_with_spin_orbit_eV": 0.0, "states_at_fermi_level_with_spin_orbit_per_eV_per_atom": 0.4, "dimensions_of_bonding": 3, "is_polar": false, "nearest_neighbours_Å": {"Pt–In": 2.68, "La–In": 3.29}, "neighbours": {"La1": "8 In (4 at 3.45, 2 at 3.52 and 2 at 3.54 Å), 4 Pt at 3.49 Å and 2 La at 4.03 Å", "La2": "11 In at 3.29 to 3.81 Å, 5 Pt (2 at 3.37, 1 at 3.60 and 2 at 3.88 Å) and 1 La at 4.03 Å", "Pt1": "8 In (2 at 2.80, 4 at 2.90 and 2 at 3.05 Å) [distorted cube]", "Pt2": "5 In at 2.68 to 2.88 Å and 5 La (2 at 3.37, 2 at 3.49 and 1 at 3.60 Å)", "In1": "1 Pt at 2.80 Å, 5 In (2 at 2.93, 1 at 3.07 and 2 at 3.17 Å) and 4 La (2 at 3.31, 1 at 3.52 and 1 at 3.60 Å)", "In2": "4 Pt (2 at 2.75, 1 at 2.88 and 1 at 3.05 Å), 2 In at 3.20 Å and 4 La (2 at 3.30, 1 at 3.33 and 1 at 3.54 Å)", "In3": "1 Pt at 2.68 Å, 4 In (2 at 2.93, 1 at 3.05 and 1 at 3.07 Å) and 5 La (2 at 3.29, 2 at 3.45 and 1 at 3.81 Å)", "In4": "3 Pt (1 at 2.73 and 2 at 2.90 Å), 6 In at 3.05 to 3.29 Å and 2 La at 3.37 and 3.57 Å"}, "lowest_mixture_of_other_formulas": [{"formula": "LaPtIn4", "space_group": "Cmcm", "share_of_atoms": 0.714, "formation_energy_eV_per_atom": -0.697, "structure_is_by_analogy": true}, {"formula": "LaPtIn", "space_group": "P-62m", "share_of_atoms": 0.286, "formation_energy_eV_per_atom": -1.104, "structure_is_from": "the Materials Project"}], "energy_above_that_mixture_meV_per_atom": 59}, "notes_on_the_results": {"notes": ["No lower state came from starting with parallel or opposed spins."]}, "run_times": {"relaxation_and_ground_state": ["The learned potential PET-MAD, first guess at the structure, which DFT may not use (14 atoms): 10 s on 4 vCPUs (AMD EPYC).", "r²SCAN single point, 2 runs (14 atoms): 16 s (36 k-points, spin-polarised) and 16 s (96 k-points, light settings) on 4 vCPUs.", "r²SCAN single point, 9 runs: from 12 s (14 atoms, 96 k-points, spin-polarised, light settings) to 96 s (28 atoms, 48 k-points, spin-polarised, light settings) on 16 vCPUs, summing to 5.1 min.", "r²SCAN relaxation, 2 runs (14 atoms): 37 s (135 k-points, 6 steps) and 50 s (288 k-points, 5 steps) on 16 vCPUs (Intel Xeon).", "r²SCAN single point with band energies (14 atoms, 135 k-points, bands at 218 k-points): 45 s on 16 vCPUs (Intel Xeon).", "r²SCAN single point with density of states (14 atoms, 72 k-points, 576-point k-mesh for the density of states): 22 s on 16 vCPUs (Intel Xeon).", "r²SCAN+SOC single point with density of states (14 atoms, 72 k-points, 576-point k-mesh for the density of states): 99 s on 16 vCPUs (Intel Xeon).", "Together these used 2.5 vCPU-hours."]}}